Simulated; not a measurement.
{"formula": "Zr4CuC2S", "space_group": "P-6m2", "property": "relaxed structure and formation energy", "method": {"name": "r²SCAN", "program": "dft", "known_error": "On alloys and other crystals with few anions or none in our tests, it missed measured formation enthalpies by 0.05 eV per atom and volumes by 1.5% on average. Its competing phases and elements may have used any of our builds. Put on one zero, their energies agreed within 0.13 meV per atom in nine of ten, but about one magnetic run in fifty ended in another state."}, "notes": ["A learned potential took the relaxation's first steps, and DFT finished it. No distortion of lower symmetry was looked for, except any that an order of spins or orbitals brings, so the crystal may be unstable against one.", "The hull is built from a list of measured and predicted phases of these elements, in the same method. Most of those were relaxed by a learned potential and then loosely by DFT, which in a few left the potential's cell as it was.", "In our tests the cohesive energies of 22 transition metals missed by 0.4 eV per atom on average, and a compound carries its elements' errors in proportion.", "The states at the Fermi level are averaged over about 0.1 eV.", "A label such as Zr1 counts that element's sites, in the structure's order.", "Our list of phases has no other structure of this formula, so none was compared."], "caution": "Some of these results are doubtful; see the notes after them.", "structure": {"cell": {"a": 3.378, "c": 12.795}, "sites": [["Zr", "2g", 0, 0, 0.3571], ["Zr", "2h", "1/3", "2/3", 0.1603], ["Cu", "1a", 0, 0, 0], ["C", "2i", "2/3", "1/3", 0.2592], ["S", "1d", "1/3", "2/3", 0.5]], "relaxed_in": "r²SCAN", "before_relaxation": {"source": "a calculated one from the Open Quantum Materials Database", "space_group": "P-6m2", "cell": {"a": 3.379, "c": 12.9}, "sites": [["Zr", "2g", 0, 0, 0.3586], ["Zr", "2h", "1/3", "2/3", 0.1619], ["Cu", "1a", 0, 0, 0], ["C", "2i", "2/3", "1/3", 0.2598], ["S", "1d", "1/3", "2/3", 0.5]]}}, "values": {"formation_energy_eV_per_atom": -0.993, "energy_above_hull_meV_per_atom": 94, "cohesive_energy_eV_per_atom": 6.6, "band_gap_eV": 0.0, "states_at_fermi_level_per_eV_per_atom": 0.55, "unenhanced_sommerfeld_coefficient_mJ_per_K2_per_mol_of_atoms": 1.29, "density_g_per_cm3": 6.36, "volume_Å3_per_atom": 15.81, "magnetic_order": "ferromagnetic", "kind_of_order_is_decided_in_this_method": false, "net_moment_μB_per_formula_unit": 0.73, "dimensions_of_bonding": 3, "is_polar": false, "nearest_neighbours_Å": {"Zr–C": 2.32, "Zr–S": 2.67, "Zr–Cu": 2.83}, "neighbours": {"Zr1": "3 C at 2.32 Å, 3 S at 2.67 Å and 10 Zr (3 at 3.18, 6 at 3.38 and 1 at 3.66 Å) [ZrC₃S₃ octahedron, angles 78 to 94°]", "Zr2": "3 C at 2.33 Å, 3 Cu at 2.83 Å and 9 Zr (3 at 3.18 and 6 at 3.38 Å)", "Cu": "6 Zr at 2.83 Å and 6 Cu at 3.38 Å", "C": "6 Zr (3 at 2.32 and 3 at 2.33 Å)", "S": "6 Zr at 2.67 Å"}, "lowest_mixture_of_other_formulas": [{"formula": "Zr2CS", "space_group": "P6_3/mmc", "share_of_atoms": 0.5, "formation_energy_eV_per_atom": -1.552, "structure_is_from": "the Materials Project"}, {"formula": "Zr3C2", "space_group": "Fddd", "share_of_atoms": 0.312, "formation_energy_eV_per_atom": -0.885, "structure_is_from": "OQMD"}, {"formula": "Zr3Cu8", "space_group": "Pnma", "share_of_atoms": 0.106, "formation_energy_eV_per_atom": -0.181, "structure_is_from": "the Materials Project"}, {"formula": "Zr7Cu10", "space_group": "Cmce", "share_of_atoms": 0.082, "formation_energy_eV_per_atom": -0.183, "structure_is_from": "the Materials Project"}], "energy_above_that_mixture_meV_per_atom": 94}, "notes_on_the_results": {"notes": ["Through its 3 C and 3 S, Zr1 shares a face with 1 Zr, edges with 9 Zr, and corners with 9 Zr (Zr–C/S–Zr 137 to 180°). Through its 3 C, Zr2 shares edges with 3 Zr, and corners with 9 Zr (Zr–C–Zr 93 to 180°). That count leaves out Cu.", "The formation energy is relative to ω-Zr (lower in r²SCAN than its usual form), fcc Cu, graphite and orthorhombic S₈.", "The magnetic order is undecided, since no order with opposed spins was tried. DFT often gives a metal weak moments that the real one lacks, so this one's may not be real."]}, "run_times": {"relaxation_and_ground_state": ["The learned potential PET-MAD, first guess at the structure, which DFT may not use (8 atoms): 11 s on 4 vCPUs (AMD EPYC).", "r²SCAN single point, 6 runs (8 atoms): from 13 s (98 k-points, spin-polarised) to 46 s (900 k-points, spin-polarised) on 4 vCPUs (Intel Xeon), summing to 2.2 min.", "r²SCAN relaxation, 2 runs (8 atoms): 12 s (900 k-points, 5 steps) and 23 s (363 k-points, spin-polarised, 8 steps) on 16 vCPUs (Intel Xeon).", "r²SCAN relaxation (8 atoms, 363 k-points, 6 steps): 23 s on 4 vCPUs (Intel Xeon).", "r²SCAN single point with band energies (8 atoms, 900 k-points, bands at 180 k-points, spin-polarised): 37 s on 16 vCPUs (Intel Xeon).", "Together these used 30 vCPU-minutes."]}}